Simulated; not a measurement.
{"formula": "CaPtTeO6", "space_group": "P312", "property": "second-order optical susceptibility", "method": {"name": "r²SCAN perturbation theory to third order, for the electrons at low frequency with the ions held", "program": "The DFT code, with our own scripts for the figures over directions", "known_error": "In our tests on 17 crystals with gaps over 1.5 eV in r²SCAN, a main entry was typically 15% from the one measured with infrared light and at worst 3 times it, in NaNO₂, and small entries were far rougher."}, "notes": ["The response has local fields but no excitons, and keeps r²SCAN's own gap, which is about 2.8 eV on its k-mesh, though a mesh can miss the band edges.", "d is half of χ⁽²⁾, in Voigt's notation with x along a and z along c. Symmetry, and Kleinman's at low frequency, gives the entries that aren't listed, and all change sign in the inverted crystal.", "A powder's d is Kurtz and Perry's root mean square over orientations, which ignores phase matching. The largest d is a size, without its sign.", "Miller's ratio is the powder's d over the cube of the mean linear susceptibility.", "A direction in square brackets is a lattice vector's.", "The values leave out spin–orbit coupling.", "The remaining notes are on the crystal's structure and ground state.", "In our tests on compounds of Rh, Ir, Pd, Pt or Au with oxygen or a halogen, the gap in r²SCAN was typically 30 to 50% narrower than HSE06's, which may itself be too wide."], "structure": {"cell": {"a": 5.204, "c": 5.017}, "sites": [["Ca", "1a", 0, 0, 0], ["Pt", "1d", "1/3", "2/3", 0.5], ["Te", "1f", "2/3", "1/3", 0.5], ["O", "6l", 0.3677, 0.0099, 0.7133]], "relaxed_in": "r²SCAN", "starting_structure": "a calculated one, made by putting other elements into a structure from the Materials Project or the Crystallography Open Database and relaxing it with the learned potential PET-OMat"}, "values": {"powder_d_pm_per_V": 1.43, "largest_d_with_pump_and_harmonic_polarised_alike_pm_per_V": 2.07, "light_polarised_for_that_d": "along [1 −1 0]", "d_pm_per_V": {"d22": 2.07}, "refractive_indices_for_light_polarised": {"across c": 2.189, "along c": 1.777}, "miller_ratio_pm_per_V": 0.042}, "ground_state": {"method": "r²SCAN", "program": "dft", "energy_above_hull_meV_per_atom": 0, "magnetic_order": "none"}, "run_times": {"this_property": ["r²SCAN DFPT Raman tensors and χ⁽²⁾ with their ground state (9 atoms, 5×5×5 k-mesh, further k-points of its own for the field's response): 22 s on 16 vCPUs (AMD EPYC)."]}}